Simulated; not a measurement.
{"formula": "CaPtAu", "space_group": "Imma", "property": "plasma frequency and Fermi velocity", "method": {"name": "r²SCAN", "program": "The DFT code and BoltzTraP2 26.3.1", "known_error": "In our tests on 28 metals, its plasma frequencies missed the measured ones by 13% in the median and were mostly too high, most of all in the magnets Fe and FeSn, at 1.7 and 2.6 times the measured."}, "notes": ["BoltzTraP2 interpolated the bands from 280 irreducible k-points. The sums over the Fermi surface are at 300 K, without spin–orbit coupling. The plasma frequency is Drude's, unscreened. All electrons are taken to have one mean free path λ, which isn't calculated. Correlations that make electrons heavier are left out."], "structure": {"cell": {"a": 5.494, "b": 5.564, "c": 7.755}, "sites": [["Ca", "4e", 0, 0.25, 0.629], ["Pt", "4a", 0, 0, 0], ["Au", "4c", 0.25, 0.25, 0.25]], "relaxed_in": "r²SCAN", "starting_structure": "a calculated one from the Alexandria database"}, "values": {"plasma_frequency_eV": 3.85, "rms_fermi_velocity_1e5_m_per_s": 6.35, "resistivity_times_mean_free_path_1e-16_ohm_m2": 22.0, "lowest_plasma_frequency_eV": 3.53, "highest_plasma_frequency_eV": 4.1, "resistivity_times_mean_free_path_along_best_axis_1e-16_ohm_m2": 20.7, "resistivity_times_mean_free_path_along_worst_axis_1e-16_ohm_m2": 24.1}, "ground_state": {"method": "r²SCAN", "program": "dft", "energy_above_hull_meV_per_atom": 49, "magnetic_order": "none"}, "notes_on_the_results": {"notes": ["The plasma frequency is 4.10 eV along a, 3.88 along c and 3.53 along b, with a root mean square of 3.85. On their own k-mesh, these sums have 0.28 states per eV and atom at the Fermi level.", "The resistivity times λ is 20.7 × 10⁻¹⁶ Ω m² along a, 21.5 along c and 24.1 along b, with a harmonic mean of 22.0."]}, "run_times": {"this_property": ["r²SCAN single point with band energies (6 atoms, 7×7×7 k-mesh, bands at 102 k-points): 16 s on 4 vCPUs (AMD EPYC).", "r²SCAN single point with band energies, 2 runs (6 atoms, 7×7×7 k-mesh): 9 s (bands at 280 k-points) and 13 s (bands at 320 k-points) on 16 vCPUs (AMD EPYC).", "BoltzTraP2, band interpolation and Boltzmann transport, 2 runs (6 atoms, 8 bands): 11 s (280 irreducible k-points) and 12 s (102 irreducible k-points) on 4 vCPUs (AMD EPYC).", "Together these used 8.5 vCPU-minutes."]}}